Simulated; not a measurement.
{"formula": "BiCd2PaO6", "space_group": "R3", "property": "effective masses", "method": {"name": "r²SCAN without spin–orbit coupling or phonons, as the bare bands' conductivity masses, averaged over each edge's carriers at 300 K", "program": "The DFT code and BoltzTraP2 26.3.1"}, "notes": ["A carrier's mass is the harmonic mean over directions.", "The distance to the next band is the least at one k-point, among the states within 0.1 eV of the edge.", "A density-of-states mass gives the effective density of states at 300 K, and can lie under the conductivity mass where a band isn't parabolic.", "In reality an actinide's 5f bands are much changed by spin–orbit coupling and by correlation, which are left out, so the figures for any edge that is made of them are only a rough guide.", "Coordinates of k are in the reciprocal axes of the conventional cell.", "The remaining notes are on the crystal's structure and ground state.", "Few compounds of Pa have been made, so a missing competing phase is likelier than usual.", "Where empty 5f levels set the gap, that in r²SCAN can be far narrower than a hybrid functional's, and we haven't tested it against measurement.", "With spin–orbit coupling a gap in r²SCAN is usually too narrow, so it needn't be nearer the real one than the gap without."], "caution": "Some of these results are doubtful; see the notes after them.", "values": {"electron_mass_mₑ": 9.3, "electron_masses_by_direction_mₑ": {"in the ab plane": 7.7, "along c": 16}, "electron_density_of_states_mass_mₑ": 7.5, "effective_density_of_conduction_states_at_300_K_per_cm3": 5.1e+20, "conduction_bottom_at": "Γ", "distance_to_the_next_conduction_band_eV": 0.18, "hole_mass_mₑ": 1.9, "hole_masses_by_direction_mₑ": {"in the ab plane": 2.1, "along c": 1.6}, "hole_density_of_states_mass_mₑ": 4.5, "effective_density_of_valence_states_at_300_K_per_cm3": 2.4e+20, "valence_top_at": "zone-boundary point k = (0.5, 0, 0.5)", "distance_to_the_next_valence_band_eV": 0.85}, "structure": {"cell": {"a": 5.826, "c": 15.336}, "sites": [["Bi", "3a", 0, 0, 0], ["Cd", "3a", 0, 0, 0.2175], ["Cd", "3a", 0, 0, 0.7202], ["Pa", "3a", 0, 0, 0.5041], ["O", "9b", 0.0012, 0.2857, 0.5975], ["O", "9b", 0.0139, 0.6442, 0.7684]], "relaxed_in": "r²SCAN", "starting_structure": "a calculated one from the Alexandria database"}, "ground_state": {"method": "r²SCAN", "program": "dft", "energy_above_hull_meV_per_atom": 71, "magnetic_order": "none"}, "notes_on_the_results": {"notes": ["HSE06 puts the conduction bottom near k = (0, 0, 0.75), so the electrons' masses may differ from these.", "With spin–orbit coupling the conduction bottom is at a point near k = (0, 0, 0.94), so the electrons' masses may differ from these."], "on_the_method": {"known_error": "We have no test on bands as narrow as its electrons', whose masses depend strongly on the functional, and whose real carriers often hop as small polarons."}}, "run_times": {"this_property": ["r²SCAN single point with band energies (10 atoms, 4×4×4 k-mesh, bands at 60 k-points): 22 s on 4 vCPUs (AMD EPYC).", "r²SCAN single point with band energies, 4 runs (10 atoms, 4×4×4 k-mesh): from 9 s (bands at 263 k-points) to 20 s (bands at 293 k-points) on 16 vCPUs, summing to 52 s.", "BoltzTraP2, band interpolation and Boltzmann transport (10 atoms, 3 bands, 576 irreducible k-points): 7 s on 4 vCPUs (Intel Xeon).", "Together these used 16 vCPU-minutes."]}}